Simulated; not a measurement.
{"formula": "Y4C7", "space_group": "P2_1/c", "property": "point defect", "of": {"defect": "N on C's site", "site": ["C", "4e", 0.2084, 0.1169, 0.95]}, "method": {"name": "DD-RSH-CAM supercell at one k-point, with the atoms held where r²SCAN left them after a search in PBEsol, and corrected for its size", "program": "VASP 6.6.1, with our DFT code for the band gap and the permittivities, and pydefect 0.10.1 for the correction", "known_error": "Seventeen donors' levels were 0.19 eV from measured ones on average, but the six deeper than 0.1 eV were 0.4 off and the worst 1.7."}, "notes": ["Only the nearest neighbours are listed, so longer bonds may be left out.", "A shallow level's depth isn't the hybrid's own, since the model takes its mass and permittivity from the study in r²SCAN.", "The remaining notes are on the crystal's structure and ground state.", "In an intermetallic compound, boride, carbide or silicide of a transition metal, the gap in r²SCAN can be too wide as well as too narrow."], "caution": "Some of these results are doubtful; see the notes after them.", "values": {"host_band_gap_eV": 1.12, "stable_charges": [1, 0], "transition_levels": [{"charges": "+1/0", "above_valence_band_eV": 1.11, "below_conduction_band_eV": 0.01, "kind": "shallow donor"}]}, "structure": {"cell": {"a": 3.708, "b": 12.607, "c": 13.778, "beta": 98.74}, "sites": [["Y", "4e", 0.1247, 0.0392, 0.3817], ["Y", "4e", 0.1326, 0.1959, 0.7896], ["Y", "4e", 0.2642, 0.7373, 0.4924], ["Y", "4e", 0.3008, 0.015, 0.1077], ["C", "4e", 0.1674, 0.6405, 0.3243], ["C", "4e", 0.2084, 0.1169, 0.95], ["C", "4e", 0.2456, 0.1101, 0.5484], ["C", "4e", 0.3033, 0.6515, 0.243], ["C", "4e", 0.3749, 0.671, 0.1521], ["C", "4e", 0.4099, 0.5837, 0.7714], ["C", "4e", 0.4147, 0.1043, 0.6396]], "relaxed_in": "r²SCAN", "starting_structure": "a calculated one from the Materials Project"}, "ground_state": {"method": "r²SCAN", "program": "our DFT code", "energy_above_hull_meV_per_atom": 0, "magnetic_order": "none"}, "notes_on_the_results": {"notes": ["Charges from +1 to −1 were calculated, in a supercell of 132 atoms whose images lie 11.1 Å apart. There, at one mean-value k-point, away from Γ, VASP relaxed twelve defect structures with PBEsol, and then, with r²SCAN, the best at each charge that the defect held. A relaxation stops, often at its first step in the second functional, once it is predicted to gain under 4 meV more in the first or 8 meV in the second, and that gain is counted. One that runs out of steps may have up to 50 meV left. The size correction (after Kumagai and Oba) uses a static permittivity of 27 to 36 by axis. Of three sites it is on the one that is lowest at a charge of +1, by 1.25 and 2.88 eV in PBEsol. Its other charges were started only there, and on another site its levels may differ. Of the seven sites that C has, only three were calculated.", "VASP then ran DD-RSH-CAM on two of the defect's structures and on the perfect cell, with the atoms held. Those are the states that were stable in r²SCAN or might become so, and the hybrid hasn't tested any other charge. The valence-band top is the perfect cell's highest level, moved by r²SCAN's step from its k-point to the true top, and the gap of 1.1 eV is DD-RSH-CAM's by our DFT code. DD-RSH-CAM's share of exact exchange falls from 100% at short range to 9% at long range, which is the inverse of the crystal's electronic permittivity, and is half way between at 0.4 Å.", "As the Fermi level rises through the gap, the defect's charge goes from +1 to 0. (+1/0) is shallow: no deeper state of its electron was found, and a hydrogen-like model with a calculated band mass of 0.8 free-electron masses binds it by roughly 0.01 eV. No negative state was found to be stable in the gap.", "Counting from the valence-band top, the study from r²SCAN's energies, in HSE06's gap of 1.2 eV, has (+1/0) shallow, about 0.01 eV from the conduction-band bottom by a hydrogen-like model.", "At a charge of +1, it has 6 Y at 2.35 to 2.73 Å, where C had 6 Y at 2.40 to 2.67 Å.", "In DD-RSH-CAM some of the charge is in a band at a charge of 0, so that state is left out.", "At a charge of −1 the extra electrons spread widely from each of the search's usual starting structures that settled in PBEsol, whose conduction band lies too low. So four distorted starting structures were relaxed again at a k-point where that band lies 0.15 eV higher. None gave a settled structure with those electrons localised in the gap. A DX centre isn't ruled out.", "These further numbers aren't settled. A state at a charge of 0 isn't counted, since some of the charge is in a band. If it is counted, then by DD-RSH-CAM's own states, at +1 and 0, (+1/0) lies 0.02 eV below the conduction-band bottom. The energy of so spread an electron depends on the cell. At its one k-point, the perfect crystal's lowest empty level lies 0.20 eV above the conduction-band bottom, and the electron gains up to 0.13 eV by exchange with itself."]}, "run_times": {"this_property": ["Our DFT code, r²SCAN DFPT permittivity and Born charges with their ground state (44 atoms, 40 k-points, further k-points of its own for the field's response): 3.6 min on 16 vCPUs (AMD EPYC).", "Our DFT code, RPA@r²SCAN dielectric matrix at one q-point with its ground state (44 atoms, 3 k-points, 2,655 empty bands, 100 eV screening cutoff): 4.5 min on 16 vCPUs (AMD EPYC).", "Our DFT code, DD-RSH-CAM single point (44 atoms, 28 k-points): 4.8 min on 32 vCPUs (AMD EPYC).", "Our DFT code, DD-RSH-CAM's screened stand-in single point with band energies (44 atoms, 28 k-points, bands at 6 k-points): 12 min on 32 vCPUs (AMD EPYC).", "Our DFT code, r²SCAN single point (44 atoms, 16 k-points): 45 s on 4 vCPUs (Intel Xeon Platinum 8259CL).", "Our DFT code, HSE06 single point with band energies (44 atoms, 28 k-points, bands at 6 k-points): 8.2 min on 32 vCPUs (AMD EPYC).", "Our DFT code, r²SCAN single point with band energies (44 atoms, 32 k-points, bands at 4 k-points): 17 s on 16 vCPUs (AMD EPYC).", "Our DFT code, r²SCAN DFPT Γ-point phonons, permittivity and Born charges with their ground state (44 atoms, 40 k-points, further k-points of its own for the field's response): 7.5 min on 16 vCPUs (AMD EPYC).", "pydefect, finite-size charge corrections, 12 runs: 2 to 5 s each on 4 vCPUs, summing to 36 s.", "Its runs, timed or not, include those on the perfect crystal, and the semilocal search for the defect's structures."]}}